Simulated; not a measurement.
{"formula": "MgZnPtO4", "space_group": "Imma", "property": "Seebeck coefficient against doping and temperature", "of": {"carriers": "holes"}, "method": {"name": "Boltzmann equation at a constant relaxation time, on r²SCAN's bands with spin–orbit coupling", "program": "The DFT code and BoltzTraP2 26.3.1", "known_error": "In our only tests with gaps over 1 eV in r²SCAN, on three oxides and TiCoSb, whose gaps reach 2.2 eV, it fell short of all 14 measured coefficients, typically by a third."}, "notes": ["BoltzTraP2 interpolated the bands from 118 k-points that symmetry leaves distinct, and misses further points near the edges by about 1 meV.", "Each mass is that of one parabolic band with as many holes and the same conductivity or Seebeck coefficient.", "The values without an axis are for grains of all orientations side by side.", "While one sign of carrier conducts, the coefficient depends on how the relaxation time changes with energy, and not on its length. The second set of values has scattering in proportion to the density of states, which in doped crystals missed measurements by more, nearly always falling short, and sometimes had the wrong sign.", "The highest power factor is sought among the dopings of 10¹⁷ to 10²¹ per cm³ that give the coefficient the carriers' own sign, and leave the Fermi level within 0.5 eV of the gap.", "Doping only moves the Fermi level in the static crystal's bands, which is crude at 10²¹ per cm³. Phonon drag and polarons are left out, and whether the crystal can be so doped or so heated isn't calculated.", "The remaining notes are on the crystal's structure and ground state.", "The gap of an oxide of Zn, Cd, In or tetravalent Sn in r²SCAN is often half the real one."], "caution": "Some of these results are doubtful; see the notes after them.", "values": {"net_doping_per_cm3": [1e+18, 1e+19, 1e+20, 1e+21], "seebeck_coefficient_microvolt_per_K": {"300 K": [581, 384, 195, 61], "600 K": [673, 475, 280, 112], "900 K": [723, 528, 331, 148]}, "seebeck_coefficient_with_scattering_by_density_of_states_microvolt_per_K": {"300 K": [530, 333, 151, 32], "600 K": [618, 420, 227, 63], "900 K": [656, 469, 273, 91]}, "seebeck_coefficient_by_axis_microvolt_per_K": {"a": {"300 K": [580, 382, 193, 56], "600 K": [667, 469, 274, 104], "900 K": [716, 521, 324, 142]}, "b": {"300 K": [577, 379, 190, 56], "600 K": [665, 467, 272, 103], "900 K": [713, 518, 322, 139]}, "c": {"300 K": [586, 389, 200, 68], "600 K": [682, 484, 290, 122], "900 K": [734, 538, 341, 157]}}, "conductivity_over_relaxation_time_1e18_per_ohm_m_s": {"300 K": [0.014, 0.14, 1.4, 13], "600 K": [0.013, 0.13, 1.3, 12], "900 K": [0.012, 0.12, 1.2, 10]}, "conductivity_over_relaxation_time_by_axis_1e18_per_ohm_m_s": {"a": {"300 K": [0.014, 0.14, 1.4, 12], "600 K": [0.013, 0.13, 1.3, 11], "900 K": [0.011, 0.11, 1.1, 9.5]}, "b": {"300 K": [0.012, 0.12, 1.1, 9.4], "600 K": [0.01, 0.1, 1.0, 8.7], "900 K": [0.009, 0.089, 0.88, 7.5]}, "c": {"300 K": [0.016, 0.16, 1.6, 16], "600 K": [0.016, 0.16, 1.6, 16], "900 K": [0.015, 0.15, 1.5, 14]}}, "undoped_seebeck_coefficient_microvolt_per_K": {"900 K": -511}, "undoped_seebeck_coefficient_with_scattering_by_density_of_states_microvolt_per_K": {"900 K": -724}, "undoped_seebeck_coefficient_by_axis_microvolt_per_K": {"a": {"900 K": -569}, "b": {"900 K": -605}, "c": {"900 K": -370}}, "undoped_conductivity_over_relaxation_time_1e18_per_ohm_m_s": {"900 K": 0.0011}, "undoped_conductivity_over_relaxation_time_by_axis_1e18_per_ohm_m_s": {"a": {"900 K": 0.0011}, "b": {"900 K": 0.00095}, "c": {"900 K": 0.0011}}, "undoped_carriers_of_each_sign_per_cm3": {"900 K": 2.1e+16}, "fermi_level_below_the_valence_band_top_eV": {"300 K": [-0.11, -0.05, 0.02, 0.17], "600 K": [-0.28, -0.16, -0.03, 0.15], "900 K": [-0.47, -0.29, -0.11, 0.12]}, "conductivity_mass_in_electron_masses": {"300 K": [2.0, 2.0, 2.0, 2.2], "600 K": [2.1, 2.1, 2.2, 2.4], "900 K": [2.4, 2.4, 2.4, 2.7]}, "seebeck_mass_in_electron_masses": {"300 K": [2.0, 2.0, 2.0, 2.1], "600 K": [2.0, 2.0, 2.0, 2.1], "900 K": [2.0, 2.0, 2.0, 2.0]}, "highest_power_factor_over_relaxation_time_1e10_W_per_m_K2_s": {"300 K": 5.8, "600 K": 15, "900 K": 23}, "doping_at_that_power_factor_per_cm3": {"300 K": 2e+20, "600 K": 6e+20, "900 K": 8e+20}, "seebeck_coefficient_at_that_power_factor_microvolt_per_K": {"300 K": 137, "600 K": 140, "900 K": 162}, "gap_of_these_bands_eV": 1.43}, "structure": {"cell": {"a": 5.913, "b": 6.125, "c": 8.488}, "sites": [["Mg", "4c", 0.25, 0.25, 0.25], ["Zn", "4e", 0, 0.25, 0.6479], ["Pt", "4a", 0, 0, 0], ["O", "8h", 0, 0.0215, 0.2384], ["O", "8i", 0.2263, 0.25, 0.0025]], "relaxed_in": "r²SCAN", "starting_structure": "a calculated one from the Alexandria database"}, "ground_state": {"method": "r²SCAN", "program": "dft", "energy_above_hull_meV_per_atom": 0, "magnetic_order": "none"}, "notes_on_the_results": {"notes": ["The bands have a gap of 1.43 eV, against a gap of 1.36 eV without spin–orbit coupling.", "Within 0.3 eV of their top, the valence bands have maxima at the zone-boundary point k = (0, 0, 1) (one valley). Here k is in the reciprocal axes of the conventional cell. Valleys with a barrier of under 15 meV between them count as one.", "At 900 K and light doping, the undoped crystal's own electrons and holes shrink the second set's values, which then hang on the gap.", "The undoped values hang on the gap, and the coefficient above all on the assumption that electrons and holes have the same relaxation time. At 900 K they hold only for a perfect crystal, since a real one's defects can outnumber so few carriers. At 300 and 600 K the gap is too wide for the sums to give them."]}, "run_times": {"this_property": ["r²SCAN+SOC single point with band energies, 3 runs (14 atoms, 4×4×4 k-mesh): from 8 s (bands at 14 k-points) to 25 s (bands at 78 k-points) on 16 vCPUs (Intel Xeon), summing to 49 s.", "BoltzTraP2, band interpolation and Boltzmann transport (14 atoms, 7 bands, 118 irreducible k-points): 5 s on 4 vCPUs (Intel Xeon).", "BoltzTraP2, band interpolation and search for valleys (14 atoms, 7 bands, 118 irreducible k-points): 2 s on 4 vCPUs (Intel Xeon).", "Together these used 14 vCPU-minutes."]}}